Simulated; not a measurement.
{"formula": "CuNiSbSe3", "space_group": "P2_12_12_1", "property": "Mössbauer parameters", "of": {"nucleus": "121Sb"}, "method": {"name": "r²SCAN", "program": "dft", "known_error": "In our tests its isomer shifts missed 16 measured ones by 0.5 mm/s on average, and its quadrupole couplings missed 83 measured ones of various elements, three of them Sb's, by 10% in the median."}, "notes": ["The parameters are for atoms at rest. Velocities are for the γ ray of 37.13 keV. The coupling is eQVzz, for the ground level's tabulated quadrupole moment Q of −543 mb (Stone, IAEA, INDC(NDS)-0833, 2021).", "The isomer shift is against InSb, from the density at the nucleus by a straight line that is fitted to the measured shifts of 16 sites. In our tests that line put InSb itself at +0.47 mm/s, and not at zero. How well it ranks similar crystals hasn't been tested.", "Spin–orbit coupling is left out, which can move the gradients at and beside Sb. In our tests it moved some heavy elements' by next to nothing, and Bi's in Bi₂Se₃ by over half.", "The remaining notes are on the crystal's structure and ground state.", "r²SCAN puts Cu's and Ag's filled d levels too high, so such a compound's gap is typically 0.6 to 1.1 eV too narrow, and can close."], "caution": "The crystal's structure or ground state is in some doubt; see the notes after the results.", "structure": {"cell": {"a": 5.09, "b": 7.824, "c": 12.961}, "sites": [["Cu", "4a", 0.0239, 0.1174, 0.4394], ["Ni", "4a", 0.0153, 0.6352, 0.7471], ["Sb", "4a", 0.0622, 0.1308, 0.1382], ["Se", "4a", 0.2168, 0.1306, 0.9106], ["Se", "4a", 0.2202, 0.3796, 0.7024], ["Se", "4a", 0.2306, 0.6296, 0.9065]], "relaxed_in": "r²SCAN", "starting_structure": "a calculated one from the Open Quantum Materials Database"}, "values": {"sites": {"Sb": {"isomer_shift_mm_per_s": -4.71, "quadrupole_coupling_mm_per_s": 7.66, "Vzz_1e21_V_per_m2": -17.5, "asymmetry": 0.52, "Vzz_axis": "along a"}}}, "ground_state": {"method": "r²SCAN", "program": "dft", "energy_above_hull_meV_per_atom": 18, "magnetic_order": "none"}, "notes_on_the_results": {"notes": ["By Löwdin's projections, Sb's valence shell holds 1.86 s and 2.65 p electrons, of which the p orbital along the axis of Vzz holds 1.00 electrons, and the two across it 0.83 each on average. These counts move charge from anions to cations, so they compare only between sites with like neighbours, and to about 0.03 electron. In our tests an imbalance of under 0.2 electron followed the gradient poorly. In a few test crystals an s electron was worth about −19 mm/s of shift, and a p electron +1.", "The remaining notes are on the crystal's structure and ground state.", "The ground state's band edges weren't searched for again with spin–orbit coupling, so its gap with that may be too wide."]}, "run_times": {"this_property": ["r²SCAN single point with electric field gradients (24 atoms, 80 k-points): 46 s on 16 vCPUs (Intel Xeon).", "r²SCAN single point (24 atoms, 80 k-points): 67 s on 16 vCPUs (Intel Xeon).", "Together these used 30 vCPU-minutes."]}}